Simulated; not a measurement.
{"film": "Ni", "face": "Ni(111)", "precursor": "Ni(iPr-dad)2", "co_reactants": ["NH3", "H2"], "abbreviations": {"iPr-dad": "1,4-diisopropyl-1,4-diazabutadiene, C8H16N2"}, "about": "A calculated cycle of thermal atomic layer deposition (ALD), in growth on one face of the film itself, so it says nothing of nucleation on another material. Its values are calculated, and use a measurement only where they say so. The precursor and the process may never have been tried, and volatility wasn't calculated. * marks an adsorbed species, (g) a gas and (s) a solid. Formulas show which atoms are joined, and no multiple bonds.", "caveat": "In rev-vdW-DF2's tests of this slab with Cl, CO and an adatom, a finer k-mesh than the energies' moved an energy of adsorption by up to 0.01 eV (0.8%), a wider cell (where the site was the same) by 0.007 eV (0.4%), and more held layers by 0.01 eV (0.6%), where the percentages are of those energies' mean size. r²SCAN+rVV10 makes the clean slab a stronger magnet than rev-vdW-DF2 does (0.81 μB an atom against 0.65), and can stand apart on it: counted from CH₄ and H₂, it puts a C atom 0.48 eV higher, against at most 0.13 on the pure metals without spin.", "series": ["Thermal ALD on Ni(111) with NH3 and then H2, in which the metal's precursor changes", "Thermal ALD on Ni(111) from Ni(iPr-dad)2, in which the co-reactant changes", "Thermal ALD from Ni(iPr-dad)2 and NH3 and then H2, in which the film or its face changes"], "conditions": "Ni(iPr-dad)2 at 10 Pa for 2 s, then NH3 at 100 Pa for 10 s, then H2 at 100 Pa for 10 s, each followed by 5 s in vacuum.", "method": {"slab": "The slab was cut from the crystal at rev-vdW-DF2's lattice (a = 3.497 Å), and is 6.1 Å thick, with its lowest 50% of atoms held. It's a magnet in rev-vdW-DF2, with up to 0.7 μB on an atom, and the learned potentials that proposed its structures take no spin.", "dft": "Plane-wave PAW DFT in our DFT code. Each adsorbed fragment and each step was calculated alone on a slab about 11 to 14 Å wide. Learned potentials proposed poses and paths, and rev-vdW-DF2 gave the structures and the adsorbates' harmonic vibrations. r²SCAN+rVV10, optB88-vdW and RPBE are single points on those. optB88-vdW is close kin to rev-vdW-DF2, so their agreement shows little. RPBE has no dispersion, and can leave a molecule unbound on those structures, which acts as a false barrier to its landing, so its kinetics means little for bulky precursors.", "network": "The steps were listed by rule: the loss of each ligand, the scissions of small fragments, chosen transfers of H and of ligands, and the ways to volatile products. A step outside that list may be faster. A metal complex or silane that any of our cycles doses is taken only in the pose in which it lands, even where a step makes it on the face. Some have a form that is lower by 0.2 to about 2 eV, so such a step can be far too slow. A larger ligand breaks down only by the one or two routes that a rough search with the learned potential PET-MAD found easiest, and takes H in one order. That choice matters: for one Ru precursor, adding other cycles' carbon fragments cut the growth 7 to 600 times, and the precursor's own deposition thousands of times.", "rates": "Harmonic transition-state theory, on the adsorbates' own modes less a saddle's lowest, with those under 50 cm⁻¹ raised to that, and ideal gases with their full entropy. There's no tunnelling, and equivalent paths count once. Diffusion and a molecule's landing in its adsorbed state are assumed to have no barrier. An atom joins or leaves a solid, with no barrier, as a bare adatom. On a flat face a lone one usually lies well above the solid, so the last ligand may leave more easily at a real step or island. A metal atom can also do so with one of the face's O, as at a kink, and in a further run with one halogen. Either can give etching, which may or may not be real. Where DFT's layers of a compound film's own elements, or of Al or Zn, gather into islands, atoms also pass straight between those and the solids, which can speed etching as well as growth, though a step's values are a lone adatom's. Other atoms first have to leave theirs.", "simulation": "Our own mean-field rate equations, with 15 sites a nm² and nothing fitted to measurements, ran from the clean face for up to 100 cycles. Residues can go on building up for thousands, so even a growth that isn't marked as still changing may later fall, or stop. By-products never return, one with a metal, Si or B but no C or H leaves no faster than its vapour pressure in that functional allows (where it isn't also a reactant, and the calculated solids and 100 Pa of O2 can make it up; RPBE's is often many powers of ten above the others', and can give false etching), and the face keeps its structure. In a cycle, residues stay on top and block the face, and a solid that their chemical potentials favour is only noted. The precursor was also run by itself, on the steps that all its cycles on this face share, and once more with its metal's carbides, nitrides, oxides and phosphides free to grow and one atomic layer of the film within reach. Any carbon of its own can also become graphite, with no barrier, in a third such run, and in no other. In those three its own O, and its N except on a nitride, are crowded as its other fragments are. No other solid has a surface of its own, so the model can miss the growth of an oxide that ends a real window. The cycles ended sooner only where they repeated exactly, or were very slow to integrate. Any others are marked as still changing if their deposit varied by over 5% plus 0.005 atoms a nm² in the last 30, unless they swing. A swing's mean can depend on the time steps. Bare foreign adatoms that are under 1e-20 a site name no solid, unless the face also holds islands of them, or bare carbon chains.", "crowding": "A fragment's binding weakens as in DFT's layers of it, or of one with the same two or more atoms other than H, and steeply beyond the densest, which a small cell can make too sharp for a large ligand. Any other, and NH3, is raised by the layer's spreading pressure times its van der Waals footprint, and if it's volatile by at most its binding. Any attraction in DFT's layers is left out, unless single atoms gather into islands. A gas with a calculated vapour pressure counts as volatile above 1e-4 Pa, a sharp switch that can itself start or stop the growth. Only this cycle's own layers lend their curves, so another cycle on this face may crowd the same fragment differently. A molecule that may lie on top of the layer takes almost no room, so one that evaporates slowly can pile up past a layer. A metal complex's saddle is raised as its reactants are, and any other by the mean of its two sides. There are no hydrogen bonds between unlike species, so NH3 and H2O are hindered too much. In 5678 of our rev-vdW-DF2 calculations of a fragment or a saddle in a layer of another, made after this rule was chosen, the mean rise was 0.52 eV, and 0.80 eV by this rule, whose mean error was 0.50 eV (77% of the rises' mean size). 40% of those layers were of O, CO, Cl or F, and 75% on pure metals. A full layer can jam, since a step's products need their whole size in it, which can give a false lack of growth. Growth can be very sensitive to those sizes: making one residue 7% smaller cut one cycle's a hundredfold, and giving fragments that differ only in H their own sizes, in place of one, moved some onsets by over 200 K, in several functionals alike. The model also assumes that H crowds only H, that bare metal atoms crowd only each other, that a co-reactant's own O, N, halogen, Si, B, Al or Zn species crowd only each other (but for O beside a halide or oxide precursor), and that all the rest crowd each other. In DFT's layers those groups do crowd each other. The assumption stands in for a real layer's defects and for reactions on top of it, so the groups' amounts can add up to more than a real face holds. One further run has a single group. Where a layer was calculated in two cells, and its lone fragment binds more strongly in the wider one than in the narrower, that gain is left out, as is any smaller repulsion."}, "checks_against_measurements": ["This model missed our pass mark against published processes (70% of each outcome right, and temperatures within 50 K, better than guessing their median and 75% in order). So did an earlier version, whose cases guided its changes. It ran at its own doses, on flat faces, and is fitted to no case, but wasn't built blind to any. Growth counted, self-limited or not, at any temperature that the paper tried, unless one foreign solid stayed favoured. The figures are rev-vdW-DF2's. Its new cases are too few for a pass. Of 6 processes that grew the metal, it grew it in 3, but all of those are just old cases with one more dose. In 6 that grew an oxide or a nitride, it grew no metal, but nothing else either. For 7 precursors, its temperatures of decomposition were a mean 219 K from the published ones (42% of the absolute temperature; +162 K with its sign), or 120 K (23%; +40 K) if their carbon can become graphite, against 85 K for guessing their median. Many of the published ones are only upper bounds, and one is disputed. On the old cases, which are no test of the changes, it grew the metal in 19 of the 24 that did (RPBE in 4, and rev-vdW-DF2 in 2 if every adsorbate crowds every other), and wrongly in 3 of the 11 that didn't. It was off by 78 K (16%; +58 K) in 18 lowest reported temperatures of growth, against 47 K for guessing, and by 267 K (50%; +255 K) in 8 of decomposition, or 126 K (24%; +37 K) with graphite, against 86 K. Temperatures outside 50 to 650 °C count as those ends, and without graphite 9 of the 15 precursors didn't decompose below 650 °C. Most of the processes that grew the metal burn the ligands of Ru, Rh or Ir, and none confirms the model's growth from a chloride, or of a silicide or an aluminide.", "The model also missed our pass mark on published processes for Co, Cu, Ni, Pt, W and four nitrides, with no silicide or aluminide among them. They were listed beforehand, but the model was then changed after runs on closely related cycles, and a few weren't calculated. In rev-vdW-DF2 it grew the metal in 13 of 15 that did (7 if every adsorbate crowds every other, and 4 in RPBE), though two of those were only a Cu precursor's own decomposition. The count stayed at 13 until more of nitrogen's steps were added, which made it 14, but that came after these results had been seen, so the gain is no test. It grew the metal in just 2 of 12 more that had been set aside as poorer tests. It grew a conducting nitride in 2 of 10 that did, and only from 450 °C. Of 28 that gave an oxide, another nitride or nothing, it wrongly grew the conductor in 11 (4 with that crowding), and nothing in 14. With O₂ or O₃ as the only co-reactant, all 12 processes of Co, Cu, Ni and W really gave oxides, but it gave the metal in 7. It was off by a mean 122 K (23% of the absolute temperature; +89 K with its sign) in 11 lowest reported temperatures of growth, most of all on the nitrides, against 79 K for guessing their median. In 11 temperatures of decomposition, many only bounds and none on Cu or Ni, it was off by 264 K (51%; +264 K), or 135 K (26%; +84 K) with graphite, against 66 K. Those figures count as 650 °C the 2 that didn't grow below that, and the 7 that didn't decompose (1 with graphite).", "Against the tabulated enthalpies of 26 whole reactions of 12 precursors (halides, carbonyls and RuO₄), for each molecule of precursor, the mean absolute error was 1.57 eV (47% of the mean size) in rev-vdW-DF2, 1.59 (47%) in r²SCAN+rVV10, 1.94 (57%) in optB88-vdW and 1.76 (52%) in RPBE. Every one was too far uphill in every method, so the methods' spread doesn't show this error. VASP repeated three of them in all but RPBE, and was a further 0.05 to 0.36 eV uphill (2% to 13% of the error). In rev-vdW-DF2, 93 differences between them of over 0.3 eV (5.1 on average) were 15% off, and 95% had the right sign. So rev-vdW-DF2 missed our pass mark (0.5 eV and 15%). For 3 that burn two precursors' ligands, the mean absolute error was 5.53 eV (8.9% of the mean size) in rev-vdW-DF2, 4.46 (7.1%) in r²SCAN+rVV10, 5.67 (9.1%) in optB88-vdW and 4.88 (7.8%) in RPBE. So rev-vdW-DF2 missed our pass mark (the same).", "Against 15 barriers of small molecules on Ru, Rh, Ir and NiAl, derived from measurements (three are those of functionals that match molecular beams, one of them RPBE), the mean absolute error was 0.41 eV (46% of the mean size) in rev-vdW-DF2, 0.50 (55%) in r²SCAN+rVV10, 0.35 (39%) in optB88-vdW and 0.16 (18%) in RPBE. On average rev-vdW-DF2 put the 7 from the gas 0.56 eV (77%) too low, the 5 splittings on the surface 0.29 eV (31%) too low and the 3 recombinations 0.28 eV (22%) too high. In rev-vdW-DF2, 29 differences between them of over 0.2 eV (0.87 on average) were 58% off, and 86% had the right sign. So rev-vdW-DF2 missed our pass mark (0.2 eV and 25%, with differences under 50% off and 85% right in sign). RPBE met it. Trends between faces are barely tested. No measured case had a halogen, a precursor or a large ligand, or was on Mo or a silicide.", "Against 9 binding energies of H, O and small molecules on Ru, Rh and Ir, derived from measurements, the mean absolute error was 0.33 eV (29% of the mean size) in rev-vdW-DF2, 0.49 (43%) in r²SCAN+rVV10, 0.33 (29%) in optB88-vdW and 0.29 (25%) in RPBE. In rev-vdW-DF2, all of them were too strong. RPBE's error is mostly that of NH₃ and two alkanes, which it binds too weakly or not at all. In rev-vdW-DF2, 7 differences between them of over 0.2 eV (0.61 on average) were 25% off, and 100% had the right sign. So rev-vdW-DF2 missed our pass mark (0.2 eV and 25%, with differences under 50% off and 85% right in sign). Trends between faces are barely tested. No measured case had a halogen, a precursor or a large ligand, or was on Mo or a compound."], "this_network": {"fragments": 85, "steps": {"with a saddle": 122}, "layers": 12}, "how_steps_are_given": "Each functional's list is the reaction energy and the barrier (electronic, in eV), and log10 of the rate constant per second at 200, 300 and 400 °C. All are for the bare face, and count from reactants that lie apart, so crowding changes them. A rate is the constant times each reactant's coverage, and a landing's is for one site at its dose's pressure. The bonds and the prefactor are rev-vdW-DF2's, and the prefactor goes with the electronic barrier at 300 °C. The lists of fastest steps rank only scissions, chosen transfers and desorption, and not additions or most other reverse steps, which may be faster.", "cycle": {"simulation": "rev-vdW-DF2's at 325 °C", "outcome": "self-limited growth", "its last cycle's balance for each Ni atom, to two figures, without traces but with side reactions, which an endless supply of gas can make huge": "Ni(iPr-dad)2(g) + 100 NH3(g) → Ni(s) + 0.13 C2H2(g) + 16 HCN(g) + 160 H2(g) + 45 N2(g)", "route": "One closed route along that cycle's net flows, for one unit of Ni. Others run beside it, so its net reaction needn't be the balance. On balance this route takes up no H2.", "net": {"reaction": "Ni(iPr-dad)2(g) + 12 NH3(g) → Ni(s) + 16 HCN(g) + 26 H2(g)", "electronic energy, and free energy at 200, 300 and 400 °C with each gas at 1 bar, in eV": {"rev-vdW-DF2": [35.62, 10.28, 6.31, 2.27], "r²SCAN+rVV10": [39.49, 14.15, 10.17, 6.14], "optB88-vdW": [34.14, 8.8, 4.83, 0.79], "RPBE": [31.71, 6.37, 2.4, -1.64]}, "agreement": "The functionals agree on the sign at 300 °C, where they differ by up to 7.77 eV, or 131% of its mean size.", "by_other_methods": {"about": "Enthalpy at 298 K, partly from measurement. The gases and the solid's free atoms are in each method, in Gaussians, with rev-vdW-DF2's vibrations. The atoms condense by their elements' measured enthalpies of sublimation (CRC Handbook, 2000), and a compound forms from its elements in rev-vdW-DF2. It has no spin–orbit coupling, whose lowering of a heavy atom would put deposition further downhill. No rate or simulation uses it. Against the tabulated enthalpies of 12 reductions of gaseous halides and oxides by H₂, the mean absolute error was 0.46 eV (20% of the mean size) in ωB97M-V, 0.55 (23%) in ωB97M(2) and 0.35 (15%) in CCSD(T). So ωB97M-V missed our pass mark (0.5 eV and 15%). On the 26 reactions by which the slabs' methods were checked, the mean absolute error was 0.72 eV (21% of the mean size) in ωB97M-V, 0.85 (25%) in ωB97M(2) and 0.32 (9.4%) in CCSD(T). On the 3 that burn ligands, the mean absolute error was 1.68 eV (2.7% of the mean size) in ωB97M-V, 1.68 (2.7%) in ωB97M(2) and 0.32 (2.1%) in CCSD(T) (on the 1 that gave a value). No scored case had Rh or Ir. The double hybrid ωB97M(2) can break down on Ni and Co complexes: it gives 4.0 eV for Ni(CO)4 → Ni + 4 CO, over twice CCSD(T)'s 1.9. No scored case had Co.", "enthalpy_at_25_°C_eV": {"ωB97M-V": 29.39, "ωB97M(2)": 28.48}}}, "doses": [{"dose": "Ni(iPr-dad)2", "sum": "Ni(iPr-dad)2(g) → Ni(s) + 4 CCHNCC* + 14 H2(g)", "steps": [{"step": "Ni(iPr-dad)2(g) → Ni(iPr-dad)2*", "rev-vdW-DF2": [-2.99, 0.0, 3.6, 3.6, 3.6], "r²SCAN+rVV10": [-3.67, 0.0, 3.6, 3.6, 3.6], "optB88-vdW": [-3.04, 0.0, 3.6, 3.6, 3.6], "RPBE": [1.14, 1.14, -17.4, -15.3, -13.7]}, {"step": "Ni(iPr-dad)2* → Ni(CH3CH(CH3)NCHCHNC(CH3)CH3)(iPr-dad)* + H*", "rev-vdW-DF2": [-0.85, 0.75, 7.4, 8.5, 9.3], "r²SCAN+rVV10": [-0.99, 0.53, 9.7, 10.5, 11.0], "optB88-vdW": [-0.72, 0.81, 6.8, 8.0, 8.9], "RPBE": [-0.58, 0.92, 5.6, 7.1, 8.1], "bonds_at_the_saddle": "C–H 1.44 Å", "log10_prefactor": 15.1}, {"step": "Ni(CH3CH(CH3)NCHCHNC(CH3)CH3)(iPr-dad)* → Ni(iPr-dad)* + CH3CH(CH3)NCHCHNC(CH3)CH3*", "rev-vdW-DF2": [-0.05, 1.17, 0.6, 2.8, 4.3], "r²SCAN+rVV10": [0.11, 1.28, -0.6, 1.8, 3.5], "optB88-vdW": [-0.07, 1.09, 1.4, 3.4, 4.9], "RPBE": [-0.7, 1.0, 2.4, 4.3, 5.6], "bonds_at_the_saddle": "Ni–N 2.72 Å", "log10_prefactor": 13.0}, {"step": "Ni(iPr-dad)* → Ni(CH3CH(CH3)NCHCHNC(CH3)CH3)* + H*", "rev-vdW-DF2": [-0.03, 0.56, 8.7, 9.5, 10.0], "r²SCAN+rVV10": [-0.18, 0.53, 9.0, 9.7, 10.3], "optB88-vdW": [0.06, 0.64, 7.8, 8.8, 9.4], "RPBE": [0.08, 0.83, 5.9, 7.1, 8.0], "bonds_at_the_saddle": "C–H 1.60 Å", "log10_prefactor": 14.4}, {"step": "Ni(CH3CH(CH3)NCHCHNC(CH3)CH3)* → Ni* + CH3CH(CH3)NCHCHNC(CH3)CH3*", "note": "Its top is the highest of several saddles.", "rev-vdW-DF2": [0.25, 0.75, 3.7, 5.1, 6.0], "r²SCAN+rVV10": [0.34, 0.92, 1.9, 3.6, 4.7], "optB88-vdW": [0.26, 0.77, 3.5, 4.9, 5.8], "RPBE": [0.25, 1.11, -0.1, 1.9, 3.3], "bonds_at_the_saddle": "Ni–N 2.78 Å", "log10_prefactor": 11.6}, {"step": "CH3CH(CH3)NCHCHNC(CH3)CH3* → CH3CH(CH3)NCHCNC(CH3)CH3* + H*", "times": "2", "rev-vdW-DF2": [-0.22, 0.41, 10.3, 10.8, 11.2], "r²SCAN+rVV10": [-0.22, 0.44, 9.9, 10.6, 11.0], "optB88-vdW": [-0.17, 0.49, 9.4, 10.1, 10.6], "RPBE": [-0.21, 0.43, 10.0, 10.6, 11.0], "bonds_at_the_saddle": "C–H 1.64 Å", "log10_prefactor": 14.4}, {"step": "CH3CH(CH3)NCHCNC(CH3)CH3* → CH3CH(CH3)NCHCNC(CH2)CH3* + H*", "times": "2", "rev-vdW-DF2": [0.05, 0.81, 5.0, 6.2, 7.1], "r²SCAN+rVV10": [0.0, 0.81, 5.0, 6.2, 7.0], "optB88-vdW": [0.2, 0.92, 3.8, 5.2, 6.2], "RPBE": [0.59, 1.24, 0.4, 2.4, 3.9], "bonds_at_the_saddle": "C–H 1.42 Å", "log10_prefactor": 13.3}, {"step": "CH3CH(CH3)NCHCNC(CH2)CH3* → CH3CH(CH3)NCHCNC(CH2)CH2* + H*", "times": "2", "rev-vdW-DF2": [-0.13, 0.54, 8.2, 9.0, 9.5], "r²SCAN+rVV10": [-0.1, 0.6, 7.6, 8.5, 9.1], "optB88-vdW": [-0.12, 0.58, 7.8, 8.6, 9.3], "RPBE": [0.02, 0.66, 6.9, 7.9, 8.7], "bonds_at_the_saddle": "C–H 1.44 Å", "log10_prefactor": 13.7}, {"step": "CH3CH(CH3)NCHCNC(CH2)CH2* → CH3CH(CH2)NCHCNC(CH2)CH2* + H*", "times": "2", "rev-vdW-DF2": [0.15, 0.79, 5.8, 6.9, 7.8], "r²SCAN+rVV10": [0.02, 0.78, 5.9, 7.1, 7.9], "optB88-vdW": [0.26, 0.89, 4.7, 6.1, 7.1], "RPBE": [0.53, 1.08, 2.7, 4.4, 5.6], "bonds_at_the_saddle": "C–H 1.59 Å", "log10_prefactor": 13.9}, {"step": "CH3CH(CH2)NCHCNC(CH2)CH2* → CH3CH(CH)NCHCNC(CH2)CH2* + H*", "times": "2", "rev-vdW-DF2": [-0.18, 0.42, 9.9, 10.5, 11.0], "r²SCAN+rVV10": [-0.12, 0.44, 9.8, 10.4, 10.9], "optB88-vdW": [-0.11, 0.5, 9.1, 9.8, 10.4], "RPBE": [-0.08, 0.5, 9.1, 9.8, 10.4], "bonds_at_the_saddle": "C–H 1.68 Å", "log10_prefactor": 14.3}, {"step": "CH3CH(CH)NCHCNC(CH2)CH2* → CH3CH(C)NCHCNC(CH2)CH2* + H*", "times": "2", "rev-vdW-DF2": [-0.14, 0.58, 8.1, 9.0, 9.6], "r²SCAN+rVV10": [0.04, 0.78, 6.0, 7.2, 8.1], "optB88-vdW": [-0.13, 0.63, 7.6, 8.6, 9.2], "RPBE": [-0.16, 0.59, 8.1, 9.0, 9.6], "bonds_at_the_saddle": "C–H 1.49 Å", "log10_prefactor": 14.1}, {"step": "CH3CH(C)NCHCNC(CH2)CH2* → CH3CH(C)NCHCNC(CH)CH2* + H*", "times": "2", "rev-vdW-DF2": [0.43, 1.08, 3.6, 5.4, 6.6], "r²SCAN+rVV10": [0.51, 1.2, 2.4, 4.3, 5.7], "optB88-vdW": [0.57, 1.23, 2.0, 4.0, 5.5], "RPBE": [0.61, 1.3, 1.3, 3.5, 5.0], "bonds_at_the_saddle": "C–H 1.83 Å", "log10_prefactor": 14.9}, {"step": "CH3CH(C)NCHCNC(CH)CH2* → CH3CH(C)NCHCNCCH2* + CH*", "times": "2", "rev-vdW-DF2": [0.21, 0.43, 8.5, 9.3, 9.8], "r²SCAN+rVV10": [0.34, 0.48, 8.0, 8.9, 9.5], "optB88-vdW": [0.14, 0.44, 8.4, 9.2, 9.8], "RPBE": [0.12, 0.43, 8.5, 9.3, 9.8], "bonds_at_the_saddle": "C–C 1.93 Å", "log10_prefactor": 13.1}, {"step": "CH3CH(C)NCHCNCCH2* → CH3CH(C)NCHCNCCH* + H*", "times": "2", "rev-vdW-DF2": [-0.12, 0.64, 7.6, 8.6, 9.3], "r²SCAN+rVV10": [-0.1, 0.65, 7.5, 8.6, 9.3], "optB88-vdW": [-0.12, 0.66, 7.3, 8.4, 9.2], "RPBE": [-0.18, 0.57, 8.3, 9.2, 9.9], "bonds_at_the_saddle": "C–H 1.65 Å", "log10_prefactor": 14.3}, {"step": "CH3CH(C)NCHCNCCH* → CH3CH(C)NCHCNC* + CH*", "times": "2", "rev-vdW-DF2": [-0.23, 0.86, 3.8, 5.3, 6.4], "r²SCAN+rVV10": [-0.18, 0.9, 3.4, 5.0, 6.1], "optB88-vdW": [-0.17, 0.87, 3.7, 5.2, 6.3], "RPBE": [-0.11, 0.86, 3.8, 5.3, 6.4], "bonds_at_the_saddle": "C–C 2.08 Å", "log10_prefactor": 12.9}, {"step": "CH3CH(C)NCHCNC* → CH3CH(C)NCHC* + CN*", "times": "2", "rev-vdW-DF2": [-0.28, 0.64, 6.8, 8.0, 8.8], "r²SCAN+rVV10": [-0.4, 0.6, 7.3, 8.4, 9.1], "optB88-vdW": [-0.3, 0.61, 7.1, 8.2, 9.0], "RPBE": [-0.54, 0.57, 7.6, 8.6, 9.3], "bonds_at_the_saddle": "N–C 1.89 Å", "log10_prefactor": 13.6}, {"step": "CH3CH(C)NCHC* → CH3C(C)NCHC* + H*", "times": "2", "rev-vdW-DF2": [-0.48, 0.55, 8.9, 9.7, 10.3], "r²SCAN+rVV10": [-0.54, 0.48, 9.6, 10.2, 10.7], "optB88-vdW": [-0.44, 0.62, 8.2, 9.1, 9.7], "RPBE": [-0.44, 0.72, 7.1, 8.2, 8.9], "bonds_at_the_saddle": "C–H 1.52 Å", "log10_prefactor": 14.5}, {"step": "CH3C(C)NCHC* → CH2C(C)NCHC* + H*", "times": "2", "rev-vdW-DF2": [0.56, 1.25, 0.3, 2.3, 3.8], "r²SCAN+rVV10": [0.56, 1.39, -1.2, 1.1, 2.7], "optB88-vdW": [0.71, 1.37, -1.0, 1.3, 2.9], "RPBE": [1.1, 1.68, -4.4, -1.5, 0.5], "bonds_at_the_saddle": "C–H 1.56 Å", "log10_prefactor": 13.3}, {"step": "CH2C(C)NCHC* → CHC(C)NCHC* + H*", "times": "2", "rev-vdW-DF2": [0.08, 0.65, 7.5, 8.5, 9.3], "r²SCAN+rVV10": [0.18, 0.73, 6.7, 7.9, 8.7], "optB88-vdW": [0.12, 0.7, 7.0, 8.1, 8.9], "RPBE": [0.17, 0.75, 6.5, 7.7, 8.6], "bonds_at_the_saddle": "C–H 1.78 Å", "log10_prefactor": 14.3}, {"step": "CHC(C)NCHC* → CCHNCC* + CH*", "times": "2", "rev-vdW-DF2": [-0.17, 0.68, 6.4, 7.6, 8.5], "r²SCAN+rVV10": [-0.18, 0.71, 6.0, 7.3, 8.2], "optB88-vdW": [-0.21, 0.69, 6.3, 7.5, 8.4], "RPBE": [-0.27, 0.69, 6.3, 7.5, 8.4], "bonds_at_the_saddle": "C–C 1.94 Å", "log10_prefactor": 13.6}, {"step": "CH* → C* + H*", "times": "2", "rev-vdW-DF2": [0.43, 1.3, 0.7, 3.0, 4.5], "r²SCAN+rVV10": [0.42, 1.27, 1.0, 3.2, 4.7], "optB88-vdW": [0.48, 1.36, 0.1, 2.5, 4.1], "RPBE": [0.58, 1.43, -0.7, 1.8, 3.5], "bonds_at_the_saddle": "C–H 1.73 Å", "log10_prefactor": 14.4}, {"step": "2 CH* → C2H2*", "times": "2", "rev-vdW-DF2": [-0.32, 0.75, 5.0, 6.5, 7.4], "r²SCAN+rVV10": [-0.52, 0.66, 6.0, 7.3, 8.1], "optB88-vdW": [-0.28, 0.78, 4.6, 6.1, 7.2], "RPBE": [-0.31, 0.78, 4.7, 6.2, 7.2], "bonds_at_the_saddle": "C–C 1.90 Å", "log10_prefactor": 13.0}, {"step": "C2H2* → CHC* + H*", "times": "2", "rev-vdW-DF2": [0.31, 1.13, 2.9, 4.8, 6.1], "r²SCAN+rVV10": [0.29, 1.13, 2.9, 4.8, 6.2], "optB88-vdW": [0.34, 1.17, 2.4, 4.4, 5.8], "RPBE": [0.39, 1.24, 1.7, 3.9, 5.3], "bonds_at_the_saddle": "C–H 1.77 Å", "log10_prefactor": 14.7}, {"step": "CHC* + CN* → CCHNC*", "times": "2", "rev-vdW-DF2": [0.03, 1.16, 0.7, 2.8, 4.4], "r²SCAN+rVV10": [0.44, 1.38, -1.6, 0.9, 2.7], "optB88-vdW": [-0.02, 1.08, 1.6, 3.6, 5.0], "RPBE": [-0.2, 1.06, 1.8, 3.8, 5.2], "bonds_at_the_saddle": "C–N 2.03 Å", "log10_prefactor": 13.0}, {"step": "CCHNC* + C* → CCHNCC*", "times": "2", "rev-vdW-DF2": [-0.31, 1.0, 2.5, 4.4, 5.7], "r²SCAN+rVV10": [-0.44, 0.93, 3.3, 5.0, 6.2], "optB88-vdW": [-0.34, 1.03, 2.2, 4.1, 5.5], "RPBE": [-0.43, 1.0, 2.6, 4.4, 5.7], "bonds_at_the_saddle": "C–C 1.98 Å", "log10_prefactor": 13.2}, {"step": "2 H* → H2*, with no saddle by assumption", "times": "14", "note": "Many starts of H2* fell apart as they relaxed on the learned potential PET-MAD, so the simulation lets it split and rejoin with no saddle, beside any path that has one. DFT didn't test that.", "reaction_energy_eV": {"rev-vdW-DF2": 0.82, "r²SCAN+rVV10": 0.85, "optB88-vdW": 0.79, "RPBE": 0.76}}, {"step": "H2* → H2(g)", "times": "14", "rev-vdW-DF2": [0.26, 0.26, 11.8, 12.2, 12.4], "r²SCAN+rVV10": [0.35, 0.35, 10.9, 11.4, 11.7], "optB88-vdW": [0.2, 0.2, 12.5, 12.7, 12.9], "RPBE": [0.0, 0.0, 13.0, 13.1, 13.1], "log10_prefactor": 14.4}, {"step": "Ni* → Ni(s)", "reaction_energy_eV": {"rev-vdW-DF2": -1.17, "r²SCAN+rVV10": -1.26, "optB88-vdW": -1.11, "RPBE": -1.05}}]}, {"dose": "NH3", "sum": "4 CCHNCC* + 12 NH3(g) → 16 HCN(g) + 12 H2(g)", "steps": [{"step": "CCHNCC* → CCHNC* + C*", "times": "4", "rev-vdW-DF2": [0.31, 1.31, -0.9, 1.5, 3.2], "r²SCAN+rVV10": [0.44, 1.37, -1.5, 1.0, 2.7], "optB88-vdW": [0.34, 1.37, -1.6, 0.9, 2.7], "RPBE": [0.43, 1.43, -2.2, 0.4, 2.3], "bonds_at_the_saddle": "C–C 1.98 Å", "log10_prefactor": 13.0}, {"step": "CCHNC* → CHC* + CN*", "times": "4", "rev-vdW-DF2": [-0.03, 1.13, 2.2, 4.2, 5.7], "r²SCAN+rVV10": [-0.44, 0.94, 4.2, 5.9, 7.1], "optB88-vdW": [0.02, 1.1, 2.6, 4.5, 5.9], "RPBE": [0.2, 1.25, 0.9, 3.2, 4.8], "bonds_at_the_saddle": "C–N 2.03 Å", "log10_prefactor": 14.2}, {"step": "NH3(g) → NH3*", "times": "12", "rev-vdW-DF2": [-0.98, 0.0, 5.3, 5.2, 5.2], "r²SCAN+rVV10": [-1.05, 0.0, 5.3, 5.2, 5.2], "optB88-vdW": [-0.99, 0.0, 5.3, 5.2, 5.2], "RPBE": [-0.47, 0.0, 5.3, 5.2, 5.2]}, {"step": "NH3* + N* → NH2* + NH*", "times": "12", "rev-vdW-DF2": [-0.27, 0.93, 3.7, 5.1, 6.2], "r²SCAN+rVV10": [-0.42, 0.9, 4.0, 5.3, 6.3], "optB88-vdW": [-0.25, 0.94, 3.6, 5.1, 6.1], "RPBE": [-0.13, 0.98, 3.1, 4.7, 5.7], "bonds_at_the_saddle": "N–H 1.16 Å, N–H 1.55 Å", "log10_prefactor": 13.3}, {"step": "NH2* → NH* + H*", "times": "12", "rev-vdW-DF2": [-0.38, 0.74, 7.2, 8.2, 9.0], "r²SCAN+rVV10": [-0.31, 0.8, 6.5, 7.7, 8.5], "optB88-vdW": [-0.32, 0.82, 6.3, 7.5, 8.3], "RPBE": [-0.23, 0.87, 5.7, 7.0, 8.0], "bonds_at_the_saddle": "N–H 1.36 Å", "log10_prefactor": 14.7}, {"step": "NH* → H* + N*", "times": "24", "rev-vdW-DF2": [0.29, 1.37, 0.8, 3.1, 4.7], "r²SCAN+rVV10": [0.36, 1.47, -0.3, 2.2, 3.9], "optB88-vdW": [0.32, 1.43, 0.2, 2.6, 4.3], "RPBE": [0.35, 1.4, 0.5, 2.8, 4.4], "bonds_at_the_saddle": "N–H 1.39 Å", "log10_prefactor": 15.1}, {"step": "CHC* + H* → C2H2*", "times": "4", "rev-vdW-DF2": [-0.31, 0.82, 5.1, 6.6, 7.7], "r²SCAN+rVV10": [-0.29, 0.84, 4.9, 6.5, 7.6], "optB88-vdW": [-0.34, 0.83, 4.9, 6.5, 7.6], "RPBE": [-0.39, 0.85, 4.8, 6.3, 7.5], "bonds_at_the_saddle": "C–H 1.77 Å", "log10_prefactor": 13.8}, {"step": "C2H2* → 2 CH*", "times": "4", "rev-vdW-DF2": [0.32, 1.07, 2.0, 4.0, 5.3], "r²SCAN+rVV10": [0.52, 1.18, 0.8, 2.9, 4.4], "optB88-vdW": [0.28, 1.07, 2.0, 4.0, 5.3], "RPBE": [0.31, 1.09, 1.8, 3.8, 5.2], "bonds_at_the_saddle": "C–C 1.90 Å", "log10_prefactor": 13.3}, {"step": "CN* + H* → HCN*", "times": "4", "rev-vdW-DF2": [-0.07, 1.0, 3.3, 5.2, 6.5], "r²SCAN+rVV10": [0.06, 1.1, 2.3, 4.3, 5.7], "optB88-vdW": [-0.07, 1.02, 3.1, 5.0, 6.3], "RPBE": [-0.09, 1.0, 3.3, 5.2, 6.5], "bonds_at_the_saddle": "C–H 1.66 Å", "log10_prefactor": 13.9}, {"step": "C* + H* → CH*", "times": "4", "rev-vdW-DF2": [-0.43, 0.87, 4.6, 6.2, 7.3], "r²SCAN+rVV10": [-0.42, 0.85, 4.8, 6.3, 7.5], "optB88-vdW": [-0.48, 0.88, 4.5, 6.1, 7.3], "RPBE": [-0.58, 0.85, 4.7, 6.3, 7.4], "bonds_at_the_saddle": "C–H 1.73 Å", "log10_prefactor": 13.8}, {"step": "CH* + N* → HCN*", "times": "12", "rev-vdW-DF2": [-0.06, 1.17, 0.8, 3.0, 4.5], "r²SCAN+rVV10": [-0.3, 1.12, 1.3, 3.4, 4.9], "optB88-vdW": [-0.04, 1.19, 0.6, 2.8, 4.4], "RPBE": [-0.07, 1.19, 0.6, 2.9, 4.4], "bonds_at_the_saddle": "C–N 1.84 Å", "log10_prefactor": 13.3}, {"step": "HCN* → HCN(g)", "times": "16", "rev-vdW-DF2": [1.7, 1.7, -0.9, 2.2, 4.3], "r²SCAN+rVV10": [1.92, 1.92, -3.2, 0.3, 2.7], "optB88-vdW": [1.55, 1.55, 0.7, 3.5, 5.4], "RPBE": [0.83, 0.83, 8.3, 9.8, 10.8], "log10_prefactor": 17.1}, {"step": "2 H* → H2*, with no saddle by assumption", "times": "12", "values": "as above"}, {"step": "H2* → H2(g)", "times": "12", "values": "as above"}]}]}, "competing_reactions": {"fastest_steps_of_each_reactant_and_ligand": {"Ni(iPr-dad)2*": [{"step": "Ni(iPr-dad)2* → Ni(CH3CH(CH3)NCHCHNC(CH3)CH3)(iPr-dad)* + H*", "values": "as above"}, {"step": "Ni(iPr-dad)2* → Ni(iPr-dad)* + iPr-dad*", "note": "Its top is the highest of several saddles.", "rev-vdW-DF2": [-0.73, 1.77, -3.8, -0.5, 1.8], "r²SCAN+rVV10": [-0.8, 1.74, -3.4, -0.2, 2.0], "optB88-vdW": [-0.66, 1.66, -2.6, 0.4, 2.6], "RPBE": [-1.09, 1.22, 2.1, 4.3, 5.9], "bonds_at_the_saddle": "Ni–N 2.81 Å", "log10_prefactor": 15.1}, {"step": "Ni(iPr-dad)2* → Ni(iPr-dad)2(g)", "rev-vdW-DF2": [2.99, 2.99, -9.9, -4.3, -0.5], "r²SCAN+rVV10": [3.67, 3.67, -17.2, -10.4, -5.6], "optB88-vdW": [3.04, 3.04, -10.5, -4.8, -0.8], "RPBE": [-1.14, 0.0, 13.0, 13.1, 13.1], "log10_prefactor": 21.9}], "NH3*": [{"step": "NH3* → NH3(g)", "rev-vdW-DF2": [0.98, 0.98, 5.8, 7.3, 8.4], "r²SCAN+rVV10": [1.05, 1.05, 5.0, 6.7, 7.9], "optB88-vdW": [0.99, 0.99, 5.7, 7.3, 8.4], "RPBE": [0.47, 0.47, 11.1, 11.8, 12.2], "log10_prefactor": 15.9}, {"step": "NH3* + N* → NH2* + NH*", "values": "as above"}, {"step": "NH3* + NH* → 2 NH2*", "rev-vdW-DF2": [0.4, 1.18, 1.1, 3.0, 4.4], "r²SCAN+rVV10": [0.25, 1.05, 2.5, 4.2, 5.4], "optB88-vdW": [0.39, 1.19, 1.1, 3.0, 4.4], "RPBE": [0.45, 1.22, 0.8, 2.7, 4.1], "bonds_at_the_saddle": "N–H 1.16 Å, H–N 1.51 Å", "log10_prefactor": 13.4}, {"step": "NH3* → NH2* + H*", "rev-vdW-DF2": [0.02, 1.26, 0.5, 2.5, 4.0], "r²SCAN+rVV10": [-0.06, 1.28, 0.3, 2.4, 3.9], "optB88-vdW": [0.07, 1.32, -0.2, 2.0, 3.5], "RPBE": [0.22, 1.45, -1.5, 0.9, 2.6], "bonds_at_the_saddle": "N–H 1.50 Å", "log10_prefactor": 13.6}], "H2*": [{"step": "H2* → 2 H*", "rev-vdW-DF2": [-0.82, 0.07, 13.0, 13.1, 13.1], "r²SCAN+rVV10": [-0.85, 0.07, 13.0, 13.1, 13.1], "optB88-vdW": [-0.79, 0.1, 12.8, 12.9, 12.9], "RPBE": [-0.76, 0.09, 12.9, 13.0, 13.0], "bonds_at_the_saddle": "H–H 1.13 Å", "log10_prefactor": 13.7}, {"step": "H2* → H2(g)", "values": "as above"}], "iPr-dad*": [{"step": "iPr-dad* → 2 CH3CH(CH3)NCH*", "rev-vdW-DF2": [-0.11, 0.45, 8.7, 9.5, 10.1], "r²SCAN+rVV10": [0.08, 0.59, 7.3, 8.3, 9.1], "optB88-vdW": [-0.09, 0.51, 8.2, 9.1, 9.7], "RPBE": [-0.33, 0.44, 8.9, 9.6, 10.2], "bonds_at_the_saddle": "C–C 1.88 Å", "log10_prefactor": 13.5}, {"step": "iPr-dad* → CH3CH(CH3)NCHCHNC(CH3)CH3* + H*", "rev-vdW-DF2": [-0.17, 0.73, 6.7, 7.8, 8.5], "r²SCAN+rVV10": [-0.09, 0.8, 5.9, 7.2, 8.0], "optB88-vdW": [-0.14, 0.82, 5.7, 7.0, 7.8], "RPBE": [-0.19, 0.98, 4.0, 5.6, 6.7], "bonds_at_the_saddle": "C–H 1.54 Å", "log10_prefactor": 14.2}, {"step": "iPr-dad* → iPr-dad(g)", "rev-vdW-DF2": [2.66, 2.66, -8.1, -3.2, 0.2], "r²SCAN+rVV10": [3.2, 3.2, -13.8, -8.0, -3.9], "optB88-vdW": [2.65, 2.65, -7.9, -3.1, 0.3], "RPBE": [0.09, 0.09, 13.0, 13.1, 13.1], "log10_prefactor": 20.2}]}, "the_precursor_alone": {"about": "One dose and purge of the precursor on the clean face at 400 °C, in rev-vdW-DF2's simulation.", "gases_given_off_less_taken_up_per_nm2": {"H2(g)": 15, "HCN(g)": 1.8, "Ni(iPr-dad)2(g)": -1.1}, "left_on_each_nm2": {"CCHNCC*": 2.8, "CHCC*": 1.6, "C2*": 0.31}, "one_of_its_routes": "Ni(iPr-dad)2(g) → Ni(s) + 2 CCHNCC* + 2 HCN(g) + 2 CHCC* + 13 H2(g)", "steps": [{"step": "Ni(iPr-dad)2(g) → Ni(iPr-dad)2*", "values": "as above"}, {"step": "Ni(iPr-dad)2* → Ni(CH3CH(CH3)NCHCHNC(CH3)CH3)(iPr-dad)* + H*", "values": "as above"}, {"step": "Ni(CH3CH(CH3)NCHCHNC(CH3)CH3)(iPr-dad)* → Ni(iPr-dad)* + CH3CH(CH3)NCHCHNC(CH3)CH3*", "values": "as above"}, {"step": "Ni(iPr-dad)* → Ni(CH3CH(CH3)NCHCHNC(CH3)CH3)* + H*", "values": "as above"}, {"step": "Ni(CH3CH(CH3)NCHCHNC(CH3)CH3)* → Ni* + CH3CH(CH3)NCHCHNC(CH3)CH3*", "values": "as above"}, {"step": "CH3CH(CH3)NCHCHNC(CH3)CH3* → CH3CH(CH3)NCHCNC(CH3)CH3* + H*", "times": "2", "values": "as above"}, {"step": "CH3CH(CH3)NCHCNC(CH3)CH3* → CH3CH(CH3)NCHCNC(CH2)CH3* + H*", "times": "2", "values": "as above"}, {"step": "CH3CH(CH3)NCHCNC(CH2)CH3* → CH3CH(CH3)NCHCNC(CH2)CH2* + H*", "times": "2", "values": "as above"}, {"step": "CH3CH(CH3)NCHCNC(CH2)CH2* → CH3CH(CH2)NCHCNC(CH2)CH2* + H*", "times": "2", "values": "as above"}, {"step": "CH3CH(CH2)NCHCNC(CH2)CH2* → CH3CH(CH)NCHCNC(CH2)CH2* + H*", "times": "2", "values": "as above"}, {"step": "CH3CH(CH)NCHCNC(CH2)CH2* → CH3CH(C)NCHCNC(CH2)CH2* + H*", "times": "2", "values": "as above"}, {"step": "CH3CH(C)NCHCNC(CH2)CH2* → CH3CH(C)NCHCNC(CH)CH2* + H*", "times": "2", "values": "as above"}, {"step": "CH3CH(C)NCHCNC(CH)CH2* → CH3CH(C)NCHCNCCH2* + CH*", "times": "2", "values": "as above"}, {"step": "CH3CH(C)NCHCNCCH2* → CH3CH(C)NCHCNCCH* + H*", "times": "2", "values": "as above"}, {"step": "CH3CH(C)NCHCNCCH* → CH3CH(C)NCHCNC* + CH*", "times": "2", "values": "as above"}, {"step": "CH3CH(C)NCHCNC* → CH3CH(C)NCHC* + CN*", "times": "2", "values": "as above"}, {"step": "CH3CH(C)NCHC* → CH3C(C)NCHC* + H*", "times": "2", "values": "as above"}, {"step": "CH3C(C)NCHC* → CH2C(C)NCHC* + H*", "times": "2", "values": "as above"}, {"step": "CH2C(C)NCHC* → CHC(C)NCHC* + H*", "times": "2", "values": "as above"}, {"step": "CHC(C)NCHC* → CCHNCC* + CH*", "times": "2", "values": "as above"}, {"step": "2 CH* → C2H2*", "times": "2", "values": "as above"}, {"step": "C2H2* → CHC* + H*", "times": "2", "values": "as above"}, {"step": "CHC* → C2* + H*", "times": "2", "rev-vdW-DF2": [0.51, 1.3, 1.0, 3.1, 4.7], "r²SCAN+rVV10": [0.42, 1.28, 1.2, 3.3, 4.8], "optB88-vdW": [0.53, 1.35, 0.4, 2.6, 4.2], "RPBE": [0.57, 1.35, 0.4, 2.7, 4.3], "bonds_at_the_saddle": "C–H 1.46 Å", "log10_prefactor": 14.5}, {"step": "CN* + H* → HCN*", "times": "2", "values": "as above"}, {"step": "HCN* → HCN(g)", "times": "2", "values": "as above"}, {"step": "C2* + CH* → CHCC*", "times": "2", "rev-vdW-DF2": [-0.22, 0.92, 3.3, 5.0, 6.2], "r²SCAN+rVV10": [-0.19, 1.01, 2.4, 4.3, 5.6], "optB88-vdW": [-0.23, 0.95, 3.0, 4.8, 6.0], "RPBE": [-0.25, 0.96, 2.9, 4.7, 5.9], "bonds_at_the_saddle": "C–C 1.94 Å", "log10_prefactor": 13.1}, {"step": "2 H* → H2*, with no saddle by assumption", "times": "13", "values": "as above"}, {"step": "H2* → H2(g)", "times": "13", "values": "as above"}, {"step": "Ni* → Ni(s)", "values": "as above"}]}, "by_thermodynamics": {"about": "Each reactant's most favourable overall reaction by itself or with the film, whatever its rate, among the calculated solids and this network's gases, by rev-vdW-DF2's free energy at 300 °C.", "Ni(iPr-dad)2": {"reaction": "Ni(iPr-dad)2(g) → Ni(s) + 8 C(s) + 2 N2(g) + 8 CH4(g)", "electronic energy, and free energy at 200, 300 and 400 °C with each gas at 1 bar, in eV": {"rev-vdW-DF2": [-4.5, -11.27, -12.51, -13.73], "r²SCAN+rVV10": [-4.63, -11.39, -12.64, -13.86], "optB88-vdW": [-4.61, -11.37, -12.62, -13.84], "RPBE": [-6.03, -12.8, -14.04, -15.27]}, "agreement": "The functionals agree on the sign at 300 °C, where they differ by up to 1.53 eV, or 12% of its mean size."}, "NH3": {"reaction": "NH3(g) → 3/2 H2(g) + 1/2 N2(g)", "electronic energy, and free energy at 200, 300 and 400 °C with each gas at 1 bar, in eV": {"rev-vdW-DF2": [0.84, -0.01, -0.12, -0.24], "r²SCAN+rVV10": [0.99, 0.14, 0.03, -0.09], "optB88-vdW": [0.77, -0.08, -0.19, -0.31], "RPBE": [0.8, -0.05, -0.16, -0.28]}, "agreement": "The functionals disagree on the sign at 300 °C, where they differ by up to 0.22 eV, or 176% of its mean size."}, "H2": "none"}, "decomposition_in_the_gas": {"method": "Single points in Gaussian bases in our DFT code, on PBE0-D3(BJ) structures, for the single steps that a search with the learned potential OrbMol-v2 found likeliest. Saddles have transition-state theory's rates, and bonds that break without one a ceiling, from rejoining at every collision. The rates are for 10 Pa of the vapour in 100 Pa of N2, and are forward ones alone, so less is lost where the products rejoin. Surfaces, chains and routes of several steps aren't counted, and can be far faster. Against 5 measured rates of silanes' and aluminium alkyls' eliminations at high pressure, the rates were off by a mean factor of 18.1 in ωB97M-V, 19.8 in PBE0-D3(BJ) and 86.0 in r²SCAN-D4. As free-energy barriers, in ωB97M-V, 8 differences between them of over 0.2 eV (0.68 on average) were 29% off, and 100% had the right sign. So ωB97M-V missed our pass mark (tenfold, with differences under 50% off and 85% right in sign). No transition metal's rate was checked, nor the slowing at low pressure. These rates aren't in the simulation.", "Ni(iPr-dad)2": {"fastest_at_400_°C": "Ni(iPr-dad)2 → Ni(iPr-dad) + iPr-dad", "doubts": ["Some of these results are doubtful; see the notes after them."], "log10 of a ceiling on the calculated channels' forward rate per second at 200, 300 and 400 °C": {"ωB97M-V": [-4.8, -0.2, 3.0], "PBE0-D3(BJ)": [-4.6, -0.4, 2.6], "r²SCAN-D4": [-3.1, 0.8, 3.5], "ωB97M(2)": [-3.0, 1.3, 4.3]}, "notes_on_the_results": {"doubts": ["The fastest channel, Ni(iPr-dad)2 → Ni(iPr-dad) + iPr-dad, needs a change of spin, so its real rate may be lower by many powers of ten."]}}, "NH3": {"fastest_at_400_°C": "NH3 → NH2 + H", "log10 of a ceiling on the calculated channels' forward rate per second at 200, 300 and 400 °C": {"ωB97M-V": [-38.2, -29.6, -23.6], "PBE0-D3(BJ)": [-36.8, -28.6, -22.7], "r²SCAN-D4": [-36.3, -28.1, -22.3], "ωB97M(2)": [-38.4, -29.8, -23.8], "CCSD(T)": [-37.9, -29.4, -23.5]}}, "H2": {"fastest_at_400_°C": "H2 → 2 H", "log10 of a ceiling on the calculated channels' forward rate per second at 200, 300 and 400 °C": {"ωB97M-V": [-39.8, -31.6, -25.8], "PBE0-D3(BJ)": [-38.0, -30.1, -24.5], "r²SCAN-D4": [-39.4, -31.3, -25.6], "ωB97M(2)": [-39.8, -31.6, -25.8], "CCSD(T)": [-40.2, -31.9, -26.1]}}}}, "simulated_growth": {"about": "Simulated every 25 °C. Growth is the metal's atoms a nm² in the last cycle, and counts from 0.15. It's unlimited, as in chemical vapour deposition, if it's over 30 or if a dose of the precursor by itself still deposits over a quarter as much after 200 to 1,900 s of it, on the shared steps, which lack any traps or routes that this cycle's add. That deposit may then still be changing, by tenfold or more. What one reactant deposits otherwise is named at about that share, and etching is a net loss of the metal. Such rates assume an endless supply of gas. Self-limited growth needn't be saturated, since the cycle may clear the residues that stop a reactant by itself. A window is where growth is self-limited, the metal's share of the deposit is within 9 at.% of the film's, the precursor doesn't go on depositing with its residues, and no foreign solid is named. One is named only if it's favoured at the end of every dose (in unlimited growth, of the precursor's), among the elements and the incomplete set of compounds, nearly all binary, that were calculated. The face also has to hold over one atom a nm² of each of its foreign elements, even if only in whole ligands, so a solid may be favoured within a window too. Of several, the one that gains most for each of its atoms is named, though another may be more stable. Where the cycles swing, and no solid passes that test in all of them, one that passes it in over half of them is named. All four functionals put every checked deposition from a halide, a carbonyl or RuO4 too far uphill, by about half of its enthalpy's mean size, so a lack of growth, or etching, may be false even where they agree.", "doubt": "The precursor's carbon has no sink in the model's main runs, so any that stays shuts the face, and limits the growth by assumption. A lack of deposition by the precursor alone, or a window's upper end, is therefore no sign that it's stable. In the other limit, if its carbon can also become graphite with no barrier, which may be too easy, the precursor alone first goes on depositing at 200 °C in rev-vdW-DF2. Only bare C atoms and chains become graphite, so any other fragments can jam the face, and delay that by over 100 K.", "rev-vdW-DF2": {"outcomes": {"50 to 175 °C": "no growth of Ni, with solid C favoured", "200 to 225 °C": "self-limited growth, with solid C favoured", "250 to 650 °C": "self-limited growth"}, "°C": [100, 150, 200, 250, 300, 350, 400], "Ni in a cycle": [0, 0.015, 0.21, 1.1, 1.1, 1.1, 1.1], "Ni from the precursor alone, with no sink for its carbon": [0.0089, 0, 0, 0, 0, 0, 0], "Ni from the precursor alone, if its residues can form solids, and its carbon graphite, with no barrier": [0.0089, 0, 0.21, 1.9, 13, 130, 950], "C left in broken ligands by its first dose": [8.4, 13, 18, 17, 17, 17, 16], "at_175_°C_where_the_cycles_give_no_growth": {"left_on_each_nm2": {"N*": 3.9, "CCHNCC*": 2.3, "NH*": 0.8, "CH3C(C)NCHC*": 0.74}, "most_limiting_step": "HCN* → HCN(g), in the dose and purge of NH3. Its barrier on the bare face is 1.70 eV. Made ten times faster both ways, it raises the growth a few cycles later from 0.1 to 0.21, the most of 43 tried that pile up no residue. Over the last 20 of 200 more cycles the mean growth is 0.21 with that haste, and 0.1 without."}}, "r²SCAN+rVV10": {"outcomes": {"50 °C": "no growth of Ni", "75 to 175 °C": "no growth of Ni, with solid C favoured", "200 to 250 °C": "self-limited growth, with solid C favoured", "275 to 650 °C": "self-limited growth"}, "°C": [100, 150, 200, 250, 300, 350, 400], "Ni in a cycle": [0, 0.0084, 0.24, 1.2, 1.3, 1.3, 1.2], "Ni from the precursor alone, with no sink for its carbon": [0, 0.013, 0, 0, 0, 0, 0], "Ni from the precursor alone, if its residues can form solids, and its carbon graphite, with no barrier": [0, 0.02, 0.08, 1.8, 4.5, 33, 230], "C left in broken ligands by its first dose": [8.3, 8.6, 14, 18, 18, 17, 16], "at_175_°C_where_the_cycles_give_no_growth": {"left_on_each_nm2": {"CH3C(C)NCHC*": 2.2, "CCHNCC*": 1.4, "NH*": 0.82, "N*": 0.15}, "most_limiting_step": "CCHNCC* → CCHNC* + C*, in the dose and purge of H2. Its barrier on the bare face is 1.37 eV. Made ten times faster both ways, it raises the growth a few cycles later from 0.063 to 0.12, the most of 50 tried that pile up no residue. Over the last 20 of 200 more cycles the mean growth is 0.1 with that haste, and 0.063 without."}}, "optB88-vdW": {"outcomes": {"50 to 200 °C": "no growth of Ni, with solid C favoured", "225 °C": "self-limited growth, with solid C favoured", "250 to 650 °C": "self-limited growth"}, "°C": [100, 150, 200, 250, 300, 350, 400], "Ni in a cycle": [0, 0, 0.095, 1.2, 1.2, 1.2, 1.2], "Ni from the precursor alone, with no sink for its carbon": [0, 0, 0, 0, 0, 0, 0], "Ni from the precursor alone, if its residues can form solids, and its carbon graphite, with no barrier": [0, 0, 0.044, 1.1, 4.4, 41, 320], "C left in broken ligands by its first dose": [9.2, 18, 18, 18, 18, 17, 17], "at_200_°C_where_the_cycles_give_no_growth": {"left_on_each_nm2": {"N*": 4.2, "CH3C(C)NCHC*": 2.1, "CCHNCC*": 1.4, "NH*": 0.26}, "most_limiting_step": "CH* + N* → HCN*, in the dose and purge of H2. Its barrier on the bare face is 1.19 eV. Made ten times faster both ways, it raises the growth a few cycles later from 0.095 to 0.33, the most of 46 tried that pile up no residue. Over the last 20 of 200 more cycles the mean growth is 0.33 with that haste, and 0.095 without."}}, "RPBE": {"outcomes": {"50 to 650 °C": "no growth of Ni"}, "°C": [100, 150, 200, 250, 300, 350, 400], "Ni in a cycle": [0, 0, 0, 0, 0, 0, 0], "Ni from the precursor alone, with no sink for its carbon": [0, 0, 0, 0, 0, 0, 0], "Ni from the precursor alone, if its residues can form solids, and its carbon graphite, with no barrier": [0, 0, 0, 0, 0, 0, 0], "C left in broken ligands by its first dose": [0, 0, 0, 0, 0, 0, 0], "at_400_°C_where_the_cycles_give_no_growth": {"left_on_each_nm2": {"N*": 0.092}}}, "rev-vdW-DF2, if every adsorbate crowds every other": {"50 °C": "no growth of Ni", "75 to 200 °C": "no growth of Ni, with solid C favoured", "225 to 250 °C": "self-limited growth, with solid C favoured", "275 to 650 °C": "self-limited growth"}}, "one_simulated_cycle": {"about": "Cycle 3 of rev-vdW-DF2's simulation at 325 °C, on each nm². Only the largest amounts are given.", "doses": [{"dose": "Ni(iPr-dad)2", "gases_given_off_less_taken_up": {"H2(g)": 15, "Ni(iPr-dad)2(g)": -1.1, "HCN(g)": 1.0, "C2H2(g)": 0.15, "CH3CCH(g)": 0.0062}, "left_after_its_purge": {"CCHNCC*": 3.2, "CHCC*": 1.0, "N*": 0.94, "CCHNC*": 0.33}}, {"dose": "NH3", "gases_given_off_less_taken_up": {"H2(g)": 170, "NH3(g)": -120, "N2(g)": 51, "HCN(g)": 17}, "left_after_its_purge": {"N*": 4.7, "CN*": 0.33}}, {"dose": "H2", "gases_given_off_less_taken_up": {"H2(g)": -5.8, "NH3(g)": 3.8, "HCN(g)": 0.3, "CH4(g)": 0.02}, "left_after_its_purge": {"N*": 0.95}}]}, "simulated_window_up_to_400_°C": {"rev-vdW-DF2": "250 to 400 °C", "r²SCAN+rVV10": "275 to 400 °C", "optB88-vdW": "250 to 400 °C", "RPBE": "none", "agreement": "The functionals disagree on whether there is one.", "rev-vdW-DF2, if every adsorbate crowds every other": "275 to 400 °C", "what the precursor's own deposition leaves of each window if its carbon can also become graphite with no barrier": {"rev-vdW-DF2": "none", "r²SCAN+rVV10": "none", "optB88-vdW": "none"}, "caveat": "Within rev-vdW-DF2's window, a long dose of the precursor by itself favours solid C. It might go on decomposing on that solid, which the model can't show, so a real window may end far lower.", "solids_within_a_cycle": "At 325 °C rev-vdW-DF2 favours solid C after Ni(iPr-dad)2, by 1.01 eV an atom; and Ni3N (which is unstable to its elements at 300 °C, and so stands for an impure film) after NH3, by 0.06 eV an atom. The model keeps such atoms on top, for another dose to remove, so a real film may be less pure, or that solid.", "self-limited growth, without the window's other conditions": {"rev-vdW-DF2": "200 to 400 °C", "r²SCAN+rVV10": "200 to 400 °C", "optB88-vdW": "225 to 400 °C", "RPBE": "none"}}}